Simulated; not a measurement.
{"formula": "AgC3O2N4H3", "space_group": "P-1", "property": "electronic permittivity and Born charges", "method": {"name": "HSE06 perturbation theory, with the ions held, on the structure from r²SCAN+rVV10", "program": "dft", "known_error": "In our tests of HSE06 on 19 crystals without moments, the electronic permittivity was typically 2% from the measured one, and at worst 35% too low, but no tested crystal was molecular or hydrogen-bonded."}, "notes": ["The indices and the reflectance, at normal incidence, hold well below the gap and above the vibrations, and the polarisability is by Clausius and Mossotti's relation. A single permittivity is a mean over directions, and the single index and the reflectance follow from the mean electronic permittivity. The principal indices are listed lowest first, and the birefringence is their spread.", "Tensors have x along a and y in the plane of a and b, and a Born tensor is that of the atom at its site's listed position, with a row for each direction of the field. An element's sites are numbered in the structure's order.", "The structure's stability wasn't tested in HSE06.", "The remaining notes are on the crystal's structure and ground state.", "r²SCAN+rVV10 puts Cu's and Ag's filled d levels too high, so such a compound's gap is typically 0.6 to 1.1 eV too narrow, and can close."], "values": {"electronic_permittivity": 2.89, "refractive_index": 1.7, "principal_refractive_indices": [1.596, 1.691, 1.804], "birefringence": 0.208, "reflectance_below_the_gap": 0.067, "electronic_polarisability_Å3_per_formula_unit": 12.2, "electronic_permittivity_tensor": [[2.82, -0.19, -0.28], [-0.19, 2.84, 0.04], [-0.28, 0.04, 3.0]], "born_charges_e": [{"site": "Ag", "mean": 1.21, "tensor": [[0.98, -0.08, 0.02], [-0.07, 1.14, 0], [0, -0.02, 1.5]]}, {"site": "C1", "mean": 0.26, "tensor": [[0.28, 0.15, -0.12], [0.03, 0.15, -0.07], [-0.16, -0.22, 0.36]]}, {"site": "C2", "mean": 1.62, "tensor": [[2.07, -0.79, -0.42], [-0.87, 0.98, 0.51], [-0.03, 0.41, 1.81]]}, {"site": "C3", "mean": 0.24, "tensor": [[0.44, -0.05, -0.28], [-0.03, 0.07, -0.02], [-0.61, -0.09, 0.22]]}, {"site": "O1", "mean": -1.32, "tensor": [[-1.75, 0.37, -0.24], [0.46, -0.93, 0.02], [-0.18, 0.02, -1.27]]}, {"site": "O2", "mean": -1.43, "tensor": [[-1.5, 0.49, 0.65], [0.54, -1.06, -0.48], [0.33, -0.33, -1.72]]}, {"site": "N1", "mean": -0.57, "tensor": [[-0.46, -0.17, 0.13], [0.14, -0.78, -0.06], [0.15, 0.12, -0.45]]}, {"site": "N2", "mean": -0.17, "tensor": [[-0.32, 0.23, 0.06], [0.08, 0.16, -0.14], [0.2, -0.18, -0.35]]}, {"site": "N3", "mean": -0.09, "tensor": [[0.09, -0.37, -0.08], [-0.34, -0.31, 0.34], [-0.18, 0.43, -0.05]]}, {"site": "N4", "mean": -0.3, "tensor": [[-0.41, 0.25, 0.19], [0.1, -0.19, -0.08], [0.27, -0.18, -0.3]]}, {"site": "H1", "mean": 0.34, "tensor": [[0.39, -0.08, 0.01], [-0.1, 0.46, 0.03], [0.01, 0.01, 0.17]]}, {"site": "H2", "mean": 0.13, "tensor": [[0.12, -0.02, 0.03], [0.02, 0.21, -0.06], [0.09, 0.03, 0.07]]}, {"site": "H3", "mean": 0.06, "tensor": [[0.05, 0.06, 0.06], [0.05, 0.12, 0.01], [0.1, -0.01, 0.01]]}]}, "structure": {"cell": {"a": 4.994, "b": 7.522, "c": 8.178, "alpha": 110.29, "beta": 100.75, "gamma": 105.26}, "sites": [["Ag", "2i", 0.1118, 0.3371, 0.4572], ["C", "2i", 0.2789, 0.7467, 0.2771], ["C", "2i", 0.3337, 0.6672, 0.8555], ["C", "2i", 0.4525, 0.2267, 0.9501], ["O", "2i", 0.1105, 0.7125, 0.8286], ["O", "2i", 0.4091, 0.5454, 0.7408], ["N", "2i", 0.1611, 0.8622, 0.3782], ["N", "2i", 0.2213, 1.031, 0.3455], ["N", "2i", 0.3675, 1.0204, 0.2302], ["N", "2i", 0.408, 0.8433, 0.1869], ["H", "2i", 0.2782, 0.5991, 0.2662], ["H", "2i", 0.284, 0.0951, 0.9428], ["H", "2i", 0.351, 0.3264, 0.9171]], "relaxed_in": "r²SCAN+rVV10", "starting_structure": "a measured one from the Crystallography Open Database"}, "ground_state": {"method": "r²SCAN+rVV10", "program": "dft", "energy_above_hull_meV_per_atom": 324, "magnetic_order": "none"}, "notes_on_the_results": {"notes": ["Light that passes straight through the layers has indices of 1.689 and 1.789, which differ by 0.100."]}, "run_times": {"this_property": ["HSE06 single point (26 atoms, 12 k-points): 15 s on 16 vCPUs (Intel Xeon).", "HSE06 DFPT permittivity and Born charges with their ground state (26 atoms, 12 k-points, further k-points of its own for the field's response): 66 s on 16 vCPUs (AMD EPYC).", "Together these used 22 vCPU-minutes."]}}